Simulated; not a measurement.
{"formula": "Tl2AcSbTe4", "space_group": "P2/m", "property": "Bader charges", "method": {"name": "r²SCAN+rVV10, with Bader's analysis of the density", "program": "our DFT code", "known_error": "In our tests on over 100 crystals, our DFT code's and VASP's mean charges of an element differed by 0.01 e in the median, and by about 0.3 e at most, in perchlorates, where our DFT code's match a calculation with all the electrons."}, "notes": ["Sites are numbered by element in the order of the structure's list, and are given only where an element's atoms differ by 0.05 e or more.", "A Bader charge is not an oxidation state: in a salt it's usually smaller, and in an alloy it also counts how the atoms share the space.", "Our own script averages the atoms' charges, and gives any maximum of the density on a bond between two like atoms of a non-metal or metalloid to those atoms.", "The values leave out spin–orbit coupling.", "The remaining notes are on the crystal's structure and ground state.", "Without spin–orbit coupling, a narrow gap in r²SCAN+rVV10 of a compound of Sb, Te, Hg or Tl can be too wide as well as too narrow.", "With spin–orbit coupling a gap in r²SCAN+rVV10 is usually too narrow, so it needn't be nearer the real one than the gap without."], "structure": {"cell": {"a": 8.042, "b": 4.609, "c": 8.371, "beta": 108.44}, "sites": [["Tl", "1a", 0, 0, 0], ["Tl", "1e", 0.5, 0.5, 0], ["Ac", "1f", 0, 0.5, 0.5], ["Sb", "1g", 0.5, 0, 0.5], ["Te", "2m", 0.2594, 0, 0.7295], ["Te", "2n", 0.2759, 0.5, 0.2796]], "relaxed_in": "r²SCAN+rVV10", "starting_structure": "a calculated one from the Alexandria database"}, "values": {"mean_charges_e": {"Tl": 0.46, "Ac": 1.87, "Sb": 0.69, "Te": -0.87}, "charges_of_unlike_sites_e": {"Te1": -0.97, "Te2": -0.77}, "mean_basin_volumes_Å3": {"Tl": 33.0, "Ac": 27.3, "Sb": 26.7, "Te": 43.6}}, "ground_state": {"method": "r²SCAN+rVV10", "program": "our DFT code", "energy_above_hull_meV_per_atom": 56, "magnetic_order": "none"}, "run_times": {"this_property": ["Our DFT code, r²SCAN+rVV10 single point with Bader charges (8 atoms, 140 k-points): 45 s on 4 vCPUs (Intel Xeon)."]}}